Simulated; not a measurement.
{"material": "amorphous La₁O₁.₀₉N₀.₂₇ on Si", "family": "amorphous insulators on silicon, germanium and other cubic channels", "design": {"channel": "Si", "host": "La", "guest": null, "share": 0.3, "nitrogen": 0.2}, "what": "one periodic stack of amorphous La₁O₁.₀₉N₀.₂₇ and Si(001), with two interfaces", "formula": "La43N15O58Si88", "method": "A stack is periodic, with two abrupt interfaces on Si(001), and has no native oxide, interlayer, hydrogen or fixed charge. The insulator has just enough extra anions to take the electrons of the faces' cut bonds. The insulator was melted and quenched between the faces by the learned potential PET-MAD, with every mass set to 25 u, under restraints that keep the channel whole, its back bonds free of anions, the anions apart and the film unpolarised. Then r²SCAN relaxed it for up to about eight steps at one k-point, with the channel's inner planes held, and lined up the two sides by the potentials at their atoms. The insulator's edges are medians over 6 cells of the glass alone, which PET-MAD quenched and r²SCAN relaxed. They are from PBE0 with 1/ε∞ of exact exchange, in one snapshot of PET-MAD's zero-point and 300 K vibrations. The channel's edges are HSE06's at r²SCAN's lattice, with the valence edge raised as spin–orbit coupling raises r²SCAN's. The code is our DFT code, but for the channel's lattice and spin–orbit shift and the glass's ε∞, which are VASP's.", "check_against_measurements": {"summary": "This method failed its check, against internal photoemission from one group on 12 channels and photoemission from seven groups on silicon. Between channels, a change in the insulator's conduction edge over the channel's valence edge was 0.68 eV off (root mean square), where 0.5 was allowed and predicting no change gives 0.70. A change of insulator was 0.69 eV off for electrons, against 0.64, and 0.87 for holes, against 0.92. Without silica, both were about twice as far off as predicting no change. Against internal photoemission, the conduction edges of insulators other than silica lay 0.5 eV too low on silicon, on average, and 0.5 eV too high on germanium. Barriers for holes were 0.7 eV too high on average, and Al₂O₃'s and HfO₂'s on silicon 0.9 to 2.3 eV too high. Nine of the alloy channels weren't compared, SiGe among them. The channel's gap, which the barrier for electrons subtracts, is unchecked, as are the density, the permittivity and the bonds.", "properties": {}}, "caveats": ["The potential feels no long-range field, and it sets where the ions near the interface end up, and so the interface's dipole. Melting eight pairs again in r²SCAN moved their mean barriers by up to 0.7 eV, and the standard errors leave that out.", "A stack has a gap if r²SCAN gives it over 0.3 eV at its one k-point. The others are averaged in, and the mean is unsound if they are the majority.", "By our own rule, a cell is partly crystallised if its cations' strongest Bragg peak is over half a perfect crystal's. Glassy ones have 0.15 to 0.4 of it, and some lie between.", "The hybrid's gaps of these glasses can miss those of real films by about 2 eV either way. Silica's is 9.9 eV against a measured 8.9 (Afanas'ev and Stesmans, 2000)."], "against_photoemission": "This very pair wasn't compared. In the check's AlLaO₃ on Si, the insulator's conduction edge over the channel's valence edge is within 0.1 eV of one group's measured value, and the barrier for holes is 0.36 eV above what follows from that group's gap of the insulator. In the check's LaLuO₃ on Si, the insulator's conduction edge over the channel's valence edge is 0.12 eV below one group's measured value, and the barrier for holes is 0.21 eV above what follows from that group's gap of the insulator. In the check's LaScO₃ on Si, the insulator's conduction edge over the channel's valence edge is 0.18 eV below one group's measured value, and the barrier for holes is within 0.1 eV of what follows from that group's gap of the insulator. Nitrogen moves the valence edge, and this design may miss by another amount.", "this_stack": {"electron_barrier_ev": 0.546, "hole_barrier_ev": 1.545, "r2scan_gap_at_one_k_point_ev": 0.762}, "mean_of_all_stacks": {"electron_barrier_ev": 1.034, "hole_barrier_ev": 1.057, "percent_with_a_gap": 60.0}, "partly_crystallised": false, "strongest_bragg_peak_of_the_cations": 0.289, "mean_atom_of_the_channel_faces": {"bonds_to_insulator_anions": 1.938, "bonds_to_insulator_cations": 0.0, "bonds_along_the_face": 0.0, "share_with_under_four_bonds": 0.062}, "largest_force_left_ev_angstrom": 0.131, "quench_ps": 13.8, "structure_from_learned_potential": {"lattice_angstrom": [[10.88, 0.0, 0.0], [0.0, 10.88, 0.0], [0.0, 0.0, 33.415]], "sites_fractional": [["Si", 0.9792, 0.9776, 0.4061], ["Si", 0.2611, 0.2779, 0.4048], ["Si", 0.9881, 0.4623, 0.4083], ["Si", 0.254, 0.7698, 0.4041], ["Si", 0.4699, 0.9817, 0.4102], ["Si", 0.7677, 0.2535, 0.4106], ["Si", 0.4628, 0.4805, 0.4105], ["Si", 0.7802, 0.7603, 0.4149], ["Si", 0.1214, 0.3718, 0.3624], ["Si", 0.3719, 0.1271, 0.3679], ["Si", 0.1213, 0.8793, 0.3637], ["Si", 0.3694, 0.6242, 0.367], ["Si", 0.6204, 0.3734, 0.3715], ["Si", 0.8703, 0.1198, 0.3665], ["Si", 0.6235, 0.8677, 0.3725], ["Si", 0.8803, 0.6203, 0.3706], ["Si", 0.9955, 0.2437, 0.3248], ["Si", 0.2507, 0.0035, 0.3252], ["Si", 0.998, 0.7455, 0.3262], ["Si", 0.248, 0.5012, 0.3248], ["Si", 0.5017, 0.2497, 0.3274], ["Si", 0.7429, 0.9943, 0.3274], ["Si", 0.5007, 0.7487, 0.3275], ["Si", 0.7488, 0.4987, 0.3289], ["Si", 0.125, 0.125, 0.2849], ["Si", 0.375, 0.375, 0.2849], ["Si", 0.125, 0.625, 0.2849], ["Si", 0.375, 0.875, 0.2849], ["Si", 0.625, 0.125, 0.2849], ["Si", 0.875, 0.375, 0.2849], ["Si", 0.625, 0.625, 0.2849], ["Si", 0.875, 0.875, 0.2849], ["Si", 0.0, 0.0, 0.2442], ["Si", 0.25, 0.25, 0.2442], ["Si", 0.0, 0.5, 0.2442], ["Si", 0.25, 0.75, 0.2442], ["Si", 0.5, 0.0, 0.2442], ["Si", 0.75, 0.25, 0.2442], ["Si", 0.5, 0.5, 0.2442], ["Si", 0.75, 0.75, 0.2442], ["Si", 0.125, 0.375, 0.2035], ["Si", 0.375, 0.125, 0.2035], ["Si", 0.125, 0.875, 0.2035], ["Si", 0.375, 0.625, 0.2035], ["Si", 0.625, 0.375, 0.2035], ["Si", 0.875, 0.125, 0.2035], ["Si", 0.625, 0.875, 0.2035], ["Si", 0.875, 0.625, 0.2035], ["Si", 0.0, 0.25, 0.1628], ["Si", 0.25, 0.0, 0.1628], ["Si", 0.0, 0.75, 0.1628], ["Si", 0.25, 0.5, 0.1628], ["Si", 0.5, 0.25, 0.1628], ["Si", 0.75, 0.0, 0.1628], ["Si", 0.5, 0.75, 0.1628], ["Si", 0.75, 0.5, 0.1628], ["Si", 0.125, 0.125, 0.1221], ["Si", 0.375, 0.375, 0.1221], ["Si", 0.125, 0.625, 0.1221], ["Si", 0.375, 0.875, 0.1221], ["Si", 0.625, 0.125, 0.1221], ["Si", 0.875, 0.375, 0.1221], ["Si", 0.625, 0.625, 0.1221], ["Si", 0.875, 0.875, 0.1221], ["Si", 0.0047, 0.9959, 0.0796], ["Si", 0.2545, 0.2509, 0.0803], ["Si", 0.0061, 0.4909, 0.0829], ["Si", 0.2551, 0.7499, 0.0788], ["Si", 0.5014, 0.0008, 0.0783], ["Si", 0.7616, 0.2427, 0.0822], ["Si", 0.4979, 0.5001, 0.0808], ["Si", 0.7497, 0.7542, 0.0811], ["Si", 0.1232, 0.3685, 0.0392], ["Si", 0.3874, 0.1405, 0.0371], ["Si", 0.1358, 0.8796, 0.0363], ["Si", 0.3788, 0.6218, 0.0362], ["Si", 0.6354, 0.3715, 0.0455], ["Si", 0.8904, 0.1284, 0.0383], ["Si", 0.6339, 0.879, 0.0362], ["Si", 0.8887, 0.6259, 0.0458], ["Si", 0.0233, 0.2348, 0.9905], ["Si", 0.2414, 0.0397, 0.9963], ["Si", 0.0227, 0.7224, 0.0018], ["Si", 0.2248, 0.5112, 0.9985], ["Si", 0.5516, 0.2512, 0.9955], ["Si", 0.7492, 0.0293, 0.9965], ["Si", 0.5362, 0.7226, 0.9976], ["Si", 0.7323, 0.5287, 0.0134], ["N", 0.4638, 0.5901, 0.6048], ["La", 0.5307, 0.0918, 0.8208], ["La", 0.6713, 0.065, 0.5145], ["O", 0.5089, 0.4639, 0.695], ["La", 0.8812, 0.5966, 0.847], ["O", 0.0443, 0.4929, 0.6224], ["N", 0.9862, 0.9104, 0.53], ["La", 0.6378, 0.5673, 0.6461], ["O", 0.0641, 0.4682, 0.4507], ["O", 0.0099, 0.5863, 0.5301], ["La", 0.8433, 0.956, 0.8297], ["O", 0.3379, 0.4008, 0.5213], ["O", 0.1456, 0.2907, 0.8388], ["O", 0.7101, 0.9567, 0.7526], ["La", 0.6354, 0.3524, 0.7436], ["O", 0.8985, 0.3746, 0.8676], ["O", 0.6017, 0.9083, 0.8602], ["N", 0.6079, 0.8518, 0.5363], ["O", 0.9076, 0.5821, 0.6981], ["La", 0.2739, 0.8799, 0.6582], ["La", 0.103, 0.5791, 0.7435], ["O", 0.7657, 0.3977, 0.6293], ["N", 0.8741, 0.3635, 0.4239], ["N", 0.9529, 0.3022, 0.9509], ["La", 0.0898, 0.4043, 0.9033], ["O", 0.5178, 0.5539, 0.4503], ["La", 0.7857, 0.7286, 0.7375], ["O", 0.8057, 0.994, 0.9522], ["O", 0.7441, 0.1516, 0.8356], ["La", 0.4965, 0.5365, 0.9206], ["O", 0.4058, 0.6993, 0.8714], ["La", 0.5219, 0.7746, 0.4727], ["O", 0.3752, 0.8361, 0.7217], ["N", 0.6753, 0.6166, 0.8837], ["La", 0.3649, 0.2602, 0.6932], ["O", 0.2794, 0.062, 0.6953], ["La", 0.5843, 0.7115, 0.8298], ["O", 0.7932, 0.751, 0.8064], ["O", 0.0241, 0.0576, 0.7884], ["La", 0.9078, 0.4397, 0.5678], ["N", 0.3646, 0.3729, 0.4273], ["O", 0.1807, 0.403, 0.6967], ["N", 0.3321, 0.7447, 0.5116], ["La", 0.2085, 0.5639, 0.493], ["O", 0.325, 0.9959, 0.958], ["La", 0.7204, 0.4878, 0.4641], ["O", 0.3876, 0.1164, 0.8739], ["O", 0.7176, 0.4752, 0.5312], ["La", 0.1678, 0.91, 0.4931], ["O", 0.0343, 0.0306, 0.4476], ["La", 0.1759, 0.0784, 0.8448], ["La", 0.3477, 0.2403, 0.9309], ["La", 0.694, 0.1942, 0.6319], ["O", 0.7676, 0.0487, 0.5809], ["O", 0.9602, 0.2481, 0.5393], ["O", 0.1241, 0.6202, 0.9862], ["La", 0.8726, 0.0504, 0.7113], ["O", 0.1145, 0.7582, 0.7815], ["O", 0.3615, 0.8723, 0.4216], ["La", 0.9564, 0.373, 0.6767], ["O", 0.6188, 0.7416, 0.6897], ["O", 0.2616, 0.4453, 0.9566], ["La", 0.8097, 0.2177, 0.9074], ["O", 0.5111, 0.0182, 0.4564], ["O", 0.2489, 0.0846, 0.5287], ["O", 0.5018, 0.7686, 0.9518], ["N", 0.4806, 0.265, 0.7804], ["O", 0.8109, 0.7064, 0.6039], ["La", 0.5501, 0.969, 0.7072], ["O", 0.0781, 0.5897, 0.8747], ["La", 0.9992, 0.2349, 0.4713], ["O", 0.3657, 0.4047, 0.883], ["La", 0.2124, 0.7116, 0.8415], ["O", 0.879, 0.8737, 0.4202], ["O", 0.1788, 0.7258, 0.4433], ["O", 0.9041, 0.1781, 0.6519], ["La", 0.3705, 0.1238, 0.5866], ["O", 0.6117, 0.5862, 0.7673], ["La", 0.261, 0.4957, 0.6348], ["O", 0.0947, 0.9065, 0.6237], ["La", 0.8598, 0.744, 0.5265], ["O", 0.6466, 0.1356, 0.9848], ["La", 0.3777, 0.2191, 0.4857], ["N", 0.5249, 0.3233, 0.952], ["O", 0.8479, 0.2687, 0.7373], ["La", 0.9392, 0.2801, 0.8046], ["N", 0.7438, 0.7042, 0.4607], ["La", 0.3349, 0.3809, 0.817], ["O", 0.2974, 0.5657, 0.7829], ["O", 0.1997, 0.6767, 0.6749], ["La", 0.9889, 0.0542, 0.5795], ["La", 0.186, 0.9363, 0.752], ["O", 0.952, 0.8514, 0.7066], ["O", 0.7396, 0.1982, 0.456], ["La", 0.7419, 0.7725, 0.9294], ["La", 0.4392, 0.6345, 0.7304], ["O", 0.3155, 0.9799, 0.8021], ["O", 0.8916, 0.8225, 0.8827], ["N", 0.1347, 0.133, 0.9735], ["N", 0.3823, 0.3057, 0.623], ["La", 0.9905, 0.7192, 0.6467], ["O", 0.1939, 0.8923, 0.8833], ["N", 0.6462, 0.6142, 0.9831], ["O", 0.967, 0.4897, 0.7876], ["N", 0.5253, 0.1935, 0.5441], ["La", 0.5071, 0.4172, 0.5604], ["La", 0.6773, 0.8739, 0.6086], ["La", 0.0276, 0.9384, 0.9281], ["O", 0.9431, 0.7665, 0.9636], ["O", 0.1984, 0.2134, 0.4448], ["O", 0.9696, 0.0807, 0.8794], ["La", 0.4228, 0.7751, 0.5701], ["La", 0.4111, 0.9006, 0.9035], ["O", 0.7169, 0.997, 0.6644], ["O", 0.5775, 0.1917, 0.6939], ["O", 0.4567, 0.9438, 0.6233]]}, "structure_after_r2scan": {"lattice_angstrom": [[10.88, 0.0, 0.0], [0.0, 10.88, 0.0], [0.0, 0.0, 33.415]], "sites_fractional": [["Si", 0.9816, 0.9783, 0.4029], ["Si", 0.2512, 0.2842, 0.4048], ["Si", 0.9797, 0.4652, 0.4068], ["Si", 0.2511, 0.7735, 0.4038], ["Si", 0.463, 0.9888, 0.4098], ["Si", 0.7648, 0.2508, 0.41], ["Si", 0.4649, 0.4782, 0.4133], ["Si", 0.7699, 0.7758, 0.413], ["Si", 0.1177, 0.3804, 0.3616], ["Si", 0.3619, 0.1316, 0.3683], ["Si", 0.1205, 0.8773, 0.3614], ["Si", 0.3717, 0.6249, 0.3695], ["Si", 0.6171, 0.3719, 0.3723], ["Si", 0.8694, 0.1224, 0.3653], ["Si", 0.618, 0.8779, 0.3714], ["Si", 0.8701, 0.6244, 0.3707], ["Si", 0.9964, 0.2458, 0.3245], ["Si", 0.2503, 0.003, 0.3245], ["Si", 0.9946, 0.7431, 0.3257], ["Si", 0.2513, 0.5042, 0.3251], ["Si", 0.4982, 0.2489, 0.3276], ["Si", 0.7437, 0.9959, 0.3263], ["Si", 0.4998, 0.7491, 0.3278], ["Si", 0.746, 0.4968, 0.3286], ["Si", 0.125, 0.125, 0.2849], ["Si", 0.375, 0.375, 0.2849], ["Si", 0.125, 0.625, 0.2849], ["Si", 0.375, 0.875, 0.2849], ["Si", 0.625, 0.125, 0.2849], ["Si", 0.875, 0.375, 0.2849], ["Si", 0.625, 0.625, 0.2849], ["Si", 0.875, 0.875, 0.2849], ["Si", 0.0, 0.0, 0.2442], ["Si", 0.25, 0.25, 0.2442], ["Si", 0.0, 0.5, 0.2442], ["Si", 0.25, 0.75, 0.2442], ["Si", 0.5, 0.0, 0.2442], ["Si", 0.75, 0.25, 0.2442], ["Si", 0.5, 0.5, 0.2442], ["Si", 0.75, 0.75, 0.2442], ["Si", 0.125, 0.375, 0.2035], ["Si", 0.375, 0.125, 0.2035], ["Si", 0.125, 0.875, 0.2035], ["Si", 0.375, 0.625, 0.2035], ["Si", 0.625, 0.375, 0.2035], ["Si", 0.875, 0.125, 0.2035], ["Si", 0.625, 0.875, 0.2035], ["Si", 0.875, 0.625, 0.2035], ["Si", 0.0, 0.25, 0.1628], ["Si", 0.25, 0.0, 0.1628], ["Si", 0.0, 0.75, 0.1628], ["Si", 0.25, 0.5, 0.1628], ["Si", 0.5, 0.25, 0.1628], ["Si", 0.75, 0.0, 0.1628], ["Si", 0.5, 0.75, 0.1628], ["Si", 0.75, 0.5, 0.1628], ["Si", 0.125, 0.125, 0.1221], ["Si", 0.375, 0.375, 0.1221], ["Si", 0.125, 0.625, 0.1221], ["Si", 0.375, 0.875, 0.1221], ["Si", 0.625, 0.125, 0.1221], ["Si", 0.875, 0.375, 0.1221], ["Si", 0.625, 0.625, 0.1221], ["Si", 0.875, 0.875, 0.1221], ["Si", 0.004, 0.9965, 0.0793], ["Si", 0.2518, 0.2533, 0.0806], ["Si", 0.0046, 0.4922, 0.0828], ["Si", 0.2527, 0.7506, 0.0788], ["Si", 0.4989, 0.0031, 0.0789], ["Si", 0.76, 0.2434, 0.0821], ["Si", 0.4964, 0.5013, 0.081], ["Si", 0.7479, 0.7547, 0.0812], ["Si", 0.1201, 0.3693, 0.0388], ["Si", 0.384, 0.1431, 0.0377], ["Si", 0.1351, 0.8803, 0.0355], ["Si", 0.3749, 0.6215, 0.0363], ["Si", 0.6315, 0.3707, 0.0453], ["Si", 0.887, 0.1278, 0.038], ["Si", 0.6279, 0.8782, 0.037], ["Si", 0.8877, 0.6278, 0.0457], ["Si", 0.0196, 0.2353, 0.9911], ["Si", 0.2405, 0.0424, 0.9966], ["Si", 0.0205, 0.7238, 0.0011], ["Si", 0.2216, 0.5121, 0.9981], ["Si", 0.5458, 0.2513, 0.9954], ["Si", 0.7407, 0.027, 0.998], ["Si", 0.5292, 0.7244, 0.9981], ["Si", 0.7267, 0.5322, 0.0146], ["N", 0.4536, 0.5877, 0.598], ["La", 0.5255, 0.1105, 0.8229], ["La", 0.6553, 0.0747, 0.5157], ["O", 0.4574, 0.4862, 0.688], ["La", 0.869, 0.6047, 0.8449], ["O", 0.0304, 0.5092, 0.624], ["N", 0.9595, 0.9394, 0.5269], ["La", 0.6109, 0.5737, 0.6446], ["O", 0.0397, 0.4913, 0.4507], ["O", 0.998, 0.6126, 0.5315], ["La", 0.8201, 0.9547, 0.8301], ["O", 0.3151, 0.4055, 0.5194], ["O", 0.1278, 0.2958, 0.836], ["O", 0.6932, 0.9691, 0.7516], ["La", 0.5977, 0.3628, 0.7374], ["O", 0.8824, 0.3804, 0.8695], ["O", 0.5807, 0.9165, 0.8551], ["N", 0.5832, 0.8619, 0.5383], ["O", 0.8867, 0.5941, 0.6984], ["La", 0.2464, 0.9067, 0.6615], ["La", 0.071, 0.5793, 0.7469], ["O", 0.7499, 0.4123, 0.6279], ["N", 0.8747, 0.3571, 0.4217], ["N", 0.9474, 0.3004, 0.9512], ["La", 0.0775, 0.4083, 0.9027], ["O", 0.5214, 0.5398, 0.4556], ["La", 0.761, 0.74, 0.7356], ["O", 0.7902, 0.9896, 0.9531], ["O", 0.7247, 0.1656, 0.8372], ["La", 0.481, 0.5392, 0.9205], ["O", 0.386, 0.7013, 0.872], ["La", 0.5077, 0.7798, 0.4744], ["O", 0.3622, 0.8639, 0.7223], ["N", 0.6576, 0.6203, 0.8824], ["La", 0.3026, 0.257, 0.7001], ["O", 0.1999, 0.0701, 0.7029], ["La", 0.5618, 0.7107, 0.8286], ["O", 0.764, 0.7561, 0.8044], ["O", 0.9879, 0.0605, 0.787], ["La", 0.9003, 0.4563, 0.5674], ["N", 0.3619, 0.3715, 0.4265], ["O", 0.1437, 0.4081, 0.7048], ["N", 0.323, 0.7407, 0.5138], ["La", 0.1869, 0.569, 0.4933], ["O", 0.3305, 0.0086, 0.9585], ["La", 0.7399, 0.5115, 0.4588], ["O", 0.3705, 0.113, 0.8718], ["O", 0.7236, 0.5053, 0.5263], ["La", 0.1496, 0.9125, 0.4947], ["O", 0.0455, 0.0273, 0.4437], ["La", 0.1547, 0.08, 0.8458], ["La", 0.3409, 0.24, 0.9307], ["La", 0.6784, 0.2072, 0.6295], ["O", 0.7487, 0.0581, 0.5811], ["O", 0.9501, 0.2638, 0.5397], ["O", 0.1202, 0.6201, 0.9855], ["La", 0.8558, 0.0669, 0.7112], ["O", 0.0452, 0.7487, 0.7885], ["O", 0.3585, 0.8762, 0.4207], ["La", 0.935, 0.3846, 0.6762], ["O", 0.6004, 0.7597, 0.6839], ["O", 0.2598, 0.4487, 0.9556], ["La", 0.793, 0.23, 0.9103], ["O", 0.5005, 0.0257, 0.4563], ["O", 0.2392, 0.0838, 0.5281], ["O", 0.4939, 0.7701, 0.9523], ["N", 0.4494, 0.2724, 0.7775], ["O", 0.7997, 0.727, 0.603], ["La", 0.5335, 0.9899, 0.7068], ["O", 0.0641, 0.5895, 0.8731], ["La", 0.9807, 0.2199, 0.4726], ["O", 0.3607, 0.4017, 0.8811], ["La", 0.19, 0.7329, 0.8416], ["O", 0.879, 0.8784, 0.4177], ["O", 0.1744, 0.7346, 0.4432], ["O", 0.8874, 0.1905, 0.6497], ["La", 0.3539, 0.1477, 0.5869], ["O", 0.5826, 0.5958, 0.7616], ["La", 0.2565, 0.4982, 0.6357], ["O", 0.0814, 0.9062, 0.619], ["La", 0.8392, 0.7631, 0.5274], ["O", 0.6409, 0.1354, 0.9866], ["La", 0.359, 0.2232, 0.4861], ["N", 0.5229, 0.3185, 0.9505], ["O", 0.8133, 0.2759, 0.7354], ["La", 0.9096, 0.281, 0.8061], ["N", 0.7293, 0.7274, 0.4595], ["La", 0.311, 0.3959, 0.8162], ["O", 0.271, 0.5876, 0.7828], ["O", 0.1918, 0.6927, 0.678], ["La", 0.972, 0.0684, 0.5806], ["La", 0.1245, 0.9228, 0.7529], ["O", 0.9399, 0.8638, 0.7071], ["O", 0.7438, 0.1892, 0.4551], ["La", 0.7335, 0.7685, 0.9299], ["La", 0.4041, 0.6566, 0.7276], ["O", 0.2438, 0.9308, 0.808], ["O", 0.8765, 0.8245, 0.8816], ["N", 0.1308, 0.1334, 0.9742], ["N", 0.2973, 0.2928, 0.6323], ["La", 0.9788, 0.724, 0.6462], ["O", 0.1765, 0.9032, 0.8898], ["N", 0.6395, 0.616, 0.9844], ["O", 0.9315, 0.4853, 0.7877], ["N", 0.5188, 0.2215, 0.5456], ["La", 0.5063, 0.4553, 0.5429], ["La", 0.6578, 0.8834, 0.6113], ["La", 0.0091, 0.9511, 0.9309], ["O", 0.9391, 0.7665, 0.963], ["O", 0.1804, 0.231, 0.4451], ["O", 0.9518, 0.0868, 0.879], ["La", 0.3975, 0.7864, 0.5722], ["La", 0.3968, 0.9016, 0.9036], ["O", 0.7008, 0.0143, 0.6644], ["O", 0.5428, 0.2088, 0.6894], ["O", 0.4287, 0.9682, 0.6262]]}, "definitions": "The barrier for holes is the channel's valence edge less the insulator's, and that for electrons is the insulator's conduction edge less the channel's. By our own rule, the glass's valence edge passes over one filled level for every 20 anions, which in oxides usually puts it 0.2 to 0.7 eV under the highest, and with nitrogen can put it further. Its conduction edge passes over up to as many empty levels that are spread over fewer than ten atoms.", "run_times": ["r²SCAN and HSE06 on the channel's crystal in our DFT code (8 atoms): 26 s on 16 vCPUs (Intel Xeon).", "melt, quench and vibrations of the glass with PET-MAD, 6 runs (92 atoms): 1,346 to 2,414 s each on 4 vCPUs (AMD EPYC).", "r²SCAN relaxation of the glass in our DFT code, 6 runs (92 atoms): 142 to 926 s each on 16 vCPUs (AMD EPYC, Intel Xeon).", "levels of the glass in our DFT code, once with HSE06 and twice with dielectric-dependent PBE0, 6 runs (92 atoms): 283 to 610 s each on 16 vCPUs (AMD EPYC, Intel Xeon).", "melt and quench of the insulator on the channel with PET-MAD, 10 runs (204 atoms): 476 to 1,217 s each on 16 vCPUs (AMD EPYC, Intel Xeon).", "r²SCAN relaxation of the stack in our DFT code, 10 runs (204 atoms): 162 to 418 s each on 16 vCPUs (AMD EPYC, Intel Xeon)."]}